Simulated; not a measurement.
{"formula": "CaTi2O(PO4)2", "space_group": "Pnma", "property": "relaxed structure and formation energy", "method": {"name": "r²SCAN+U (U = 1.4 eV on Ti)", "program": "dft", "known_error": "On oxides and halides with a U in our tests, it missed measured formation enthalpies by 0.03 eV per atom and volumes by 1% on average. Its competing phases and elements may have used any of our builds. Put on one zero, their energies agreed within 0.13 meV per atom in nine of ten, but about one magnetic run in fifty ended in another state."}, "notes": ["A learned potential took the relaxation's first steps, and DFT finished it. No distortion of lower symmetry was looked for, except any that an order of spins or orbitals brings, so the crystal may be unstable against one.", "The hull is built from a list of measured and predicted phases of these elements, in the same method. Most of those were relaxed by a learned potential and then loosely by DFT, which in a few left the potential's cell as it was.", "The energies of the metals with a U, and of O₂, F₂ and Cl₂, each have a shift that is fitted to measured formation enthalpies.", "A label such as Ti1 counts that element's sites, in the structure's order.", "The formation energy is relative to fcc Ca, Ti's fitted energy, black P (measured enthalpies usually start from red P or else from white P, which lies higher) and O₂'s fitted energy.", "Our list of phases has no other structure of this formula, so none was compared.", "The relaxed crystal is itself among the listed phases, one from the Materials Project.", "In our tests on six oxides and oxyhalides of Ti or V with one d electron, the gap in r²SCAN with a U was 0.1 to 0.7 eV too narrow in three, but about 0.8 too wide in the three whose measured gaps are only 0.1 to 0.2 eV.", "r²SCAN+U can choose the wrong magnetic order, or give one to a crystal that really has none.", "A U can give moments to a compound with one d electron that really has none, as it does the metal SrVO₃, and VO₂, whose ions really pair."], "caution": "Some of these results are doubtful; see the notes after them.", "structure": {"cell": {"a": 14.327, "b": 6.551, "c": 7.379}, "sites": [["Ca", "4c", 0.2192, 0.25, 0.1071], ["Ti", "4a", 0, 0, 0], ["Ti", "4c", 0.12, 0.25, 0.6516], ["P", "4c", 0.3113, 0.25, 0.6203], ["P", "4c", 0.4296, 0.25, 0.1377], ["O", "4c", 0.007, 0.25, 0.499], ["O", "4c", 0.065, 0.25, 0.8845], ["O", "4c", 0.24, 0.25, 0.464], ["O", "4c", 0.2524, 0.25, 0.7937], ["O", "4c", 0.4756, 0.25, 0.3301], ["O", "8d", 0.1268, 0.5565, 0.1144], ["O", "8d", 0.1356, 0.5647, 0.6258]], "relaxed_in": "r²SCAN+U (U = 1.4 eV on Ti)", "before_relaxation": {"source": "a calculated one from the Materials Project", "space_group": "Pnma", "cell": {"a": 14.461, "b": 6.546, "c": 7.556}, "sites": [["Ca", "4c", 0.2214, 0.25, 0.1073], ["Ti", "4a", 0, 0, 0], ["Ti", "4c", 0.1171, 0.25, 0.6551], ["P", "4c", 0.3073, 0.25, 0.6115], ["P", "4c", 0.4336, 0.25, 0.1402], ["O", "4c", 0.0081, 0.25, 0.5009], ["O", "4c", 0.0587, 0.25, 0.8713], ["O", "4c", 0.234, 0.25, 0.4607], ["O", "4c", 0.2489, 0.25, 0.7848], ["O", "4c", 0.4825, 0.25, 0.3252], ["O", "8d", 0.1314, 0.5547, 0.1036], ["O", "8d", 0.132, 0.5631, 0.6293]]}}, "values": {"formation_energy_eV_per_atom": -3.03, "energy_above_hull_meV_per_atom": 0, "band_gap_eV": 1.14, "gap_is_direct": true, "least_direct_gap_eV": 1.14, "density_g_per_cm3": 3.28, "volume_Å3_per_atom": 12.37, "magnetic_order": "ferromagnetic", "kind_of_order_is_decided_in_this_method": false, "net_moment_μB_per_formula_unit": 2.0, "dimensions_of_bonding": 3, "is_polar": false, "nearest_neighbours_Å": {"P–O": 1.5, "Ti–O": 1.89, "Ca–O": 2.36}, "neighbours": {"Ca": "7 O at 2.36 to 2.75 Å", "Ti1 and Ti2": "6 O at 1.89 to 2.21 Å [TiO₆ octahedron, uneven bonds, angles 68 to 107°]", "P1 and P2": "4 O at 1.50 to 1.56 Å", "O1": "1 P at 1.50 Å and 1 Ti at 1.97 Å (P–O–Ti 172°)", "O2": "3 Ti (1 at 1.89 and 2 at 2.07 Å) and 1 Ca at 2.75 Å", "O3, O6 and O7": "1 P at 1.53 to 1.55 Å, 1 Ti at 2.04 to 2.21 Å (P–O–Ti 93 to 135°) and 1 Ca at 2.41 to 2.65 Å", "O4": "1 P at 1.53 Å, 1 Ti at 2.17 Å and 1 Ca at 2.36 Å", "O5": "1 P at 1.56 Å and 2 Ti at 2.09 Å"}, "shortest_distances_of_other_pairs_Å": {"Ca–P": 3.02, "Ti–Ti": 3.28, "Ca–Ti": 3.63}, "lowest_mixture_of_other_formulas": [{"formula": "TiPO4", "space_group": "Cmcm", "share_of_atoms": 0.5, "formation_energy_eV_per_atom": -2.883, "structure_is_from": "the Materials Project"}, {"formula": "Ca3(PO4)2", "space_group": "R3", "share_of_atoms": 0.309, "formation_energy_eV_per_atom": -3.229, "structure_is_from": "the Materials Project"}, {"formula": "TiO2", "space_group": "I4_1/amd", "share_of_atoms": 0.179, "formation_energy_eV_per_atom": -3.301, "structure_is_from": "the Materials Project"}, {"formula": "P", "share_of_atoms": 0.012}], "energy_above_that_mixture_meV_per_atom": 0}, "notes_on_the_results": {"notes": ["Through its 7 O, Ca shares edges with 3 Ti and 1 P, and corners with 3 Ti and 4 P. Through its 6 O, Ti1 shares edges with 2 Ca and 2 Ti, and corners with 2 Ti (Ti–O–Ti 124°) and 4 P. Through its 6 O, Ti2 shares edges with 1 Ca and 1 P, and corners with 3 Ca, 2 Ti (Ti–O–Ti 124°) and 3 P. Through its 4 O, P1 shares an edge with 1 Ti, and corners with 4 Ca and 2 Ti. Through its 4 O, P2 shares an edge with 1 Ca, and corners with 5 Ti.", "The TiO₂ in the mixture lies 8 meV per atom below its usual form, which is in space group P4_2/mnm (COD 9001681).", "The magnetic order is undecided, since the lowest states are too close to rank with confidence.", "Occupations of the d shells' natural orbitals, out of 1 for each spin, with U = 1.4 eV on Ti: Ti1, majority 0.97, 0.24, 0.19, 0.11, 0.09 and minority 0.21, 0.18, 0.09, 0.08, 0.05; Ti2, majority 0.98, 0.24, 0.18, 0.12, 0.10 and minority 0.20, 0.17, 0.11, 0.09, 0.06.", "The electrons with a U may settle in several states, and this is the lowest that a search found in this cell.", "The band gap is direct, at Γ. Both edges of the gap belong to the majority spin."]}, "run_times": {"relaxation_and_ground_state": ["The learned potential PET-MAD, first guess at the structure, which DFT may not use (56 atoms): 23 s on 4 vCPUs (AMD EPYC).", "r²SCAN+U single point, 39 runs (spin-polarised): from 14 s (56 atoms, 18 k-points, light settings) to 4.2 min (56 atoms, 60 k-points) on 16 vCPUs, summing to 26 min.", "r²SCAN+U single point, 3 runs (56 atoms, light settings): from 23 s (18 k-points) to 43 s (8 k-points, spin-polarised) on 4 vCPUs (AMD EPYC), summing to 1.7 min.", "r²SCAN+U search for the lowest filling of the orbitals, 2 runs (56 atoms, 4 k-points, spin-polarised, light settings): 64 s to 21 min each on 4 vCPUs.", "r²SCAN+U relaxation (56 atoms, 24 k-points, spin-polarised, 8 steps): 74 s on 16 vCPUs (AMD EPYC).", "r²SCAN+U single point with band energies, 2 runs (56 atoms, 60 k-points, spin-polarised): 32 s (bands at 8 k-points) and 59 s (bands at 38 k-points) on 16 vCPUs (AMD EPYC).", "Together these used 9.4 vCPU-hours."]}}